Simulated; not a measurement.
{"formula": "NaTiS2", "space_group": "R-3m", "property": "surface energy and work function", "of": {"face": "(0 0 0 1)", "termination": "half a plane of Na, with S at 1.90 Å beneath it as cut"}, "method": {"name": "r²SCAN on a slab", "program": "dft", "known_error": "In our r²SCAN tests on four faces of Fe and Ni, work functions were 0.25 to 1.0 eV too low, and Fe's mean surface energy matched measurement; other magnets' are untested."}, "notes": ["The slab was started in the crystal's magnetic order, and no other was tried at the face.", "The surface stress is rough: in our test on one face of a metal, it went from 0.8 to 1.9 N/m with the mesh and the thickness.", "The moments are sizes, for each element's outermost atoms, however deep those lie. Each is within a sphere whose radius is about 0.4 of its atom's shortest bond, so a change in that bond at the face changes the value by that alone.", "The cut leaves half of one plane on each side, and a face that ends in a whole plane can have very different values.", "The cut breaks 26.9 Na–S (2.81 Å) bonds per nm², for the two new faces together.", "The slab is bare and stoichiometric. A learned potential (PET-OMat) chose its cut and starting positions, from which r²SCAN relaxed it. A reconstruction may have been missed, and no other thickness was tried.", "The remaining notes are on the crystal's structure and ground state.", "Without a U, r²SCAN can turn an insulating sulfide or selenide with moments into a metal, as r²SCAN did GaV₄S₈ in our tests, though most such metals had no gap in HSE06 either.", "r²SCAN can give a metal moments that are too large, or that the real one lacks, and can choose the wrong order."], "caution": "Some of these results are doubtful; see the notes after them.", "structure": {"cell": {"a": 3.587, "c": 19.765}, "sites": [["Na", "3a", 0, 0, 0], ["Ti", "3b", 0, 0, 0.5], ["S", "6c", 0, 0, 0.2374]], "relaxed_in": "r²SCAN", "starting_structure": "a calculated one from the Materials Project", "slab": {"atoms": 16, "thickness_A": 13.2, "surface_cell": {"a": 3.59, "b": 6.21, "gamma": 90.0}}}, "values": {"surface_energy_J_per_m2": 0.74, "work_function_eV": 1.79, "tensile_surface_stress_averaged_over_directions_N_per_m": 0.1, "outer_atoms_move_out_from_slab_middle_A": {"Na": -0.33}, "moment_within_spheres_of_topmost_atoms_μB": {"Ti": 0.72}, "their_moment_within_spheres_in_the_crystal_μB": {"Ti": 0.77}}, "ground_state": {"method": "r²SCAN", "program": "dft", "energy_above_hull_meV_per_atom": 0, "magnetic_order": "antiferromagnetic", "kind_of_order_is_decided_in_this_method": false}, "notes_on_the_results": {"notes": ["Those differ slightly, which adds to the error of any difference between the runs, and can by itself fail a check.", "The remaining notes are on the crystal's structure and ground state.", "The magnetic order is undecided, since the lowest states are too close to rank with confidence.", "The Ti ions lie on a symmetry axis and, by a rough count from the net moment, may have their d level partly filled, and no run started from a Jahn–Teller distortion that alternates from ion to ion. So r²SCAN could have missed a gap that needs such a distortion, or an order of the orbitals or charges."]}, "run_times": {"this_property": ["The learned potential PET-OMat, first guess at the structure, which DFT may not use (8 atoms): 7 s on 4 vCPUs (AMD EPYC).", "The learned potential PET-OMat, screening and relaxations of candidate slabs, 3 runs (at most 96 atoms): from 24 s (1 face) to 4.8 min (13 faces) on 16 vCPUs (AMD EPYC), summing to 6.3 min.", "r²SCAN relaxation in a fixed cell, 2 runs (spin-polarised, cell with vacuum): 52 s (32 atoms, 33 k-points, 8 steps) and 6.2 min (64 atoms, 18 k-points, 10 steps) on 16 vCPUs (AMD EPYC).", "r²SCAN single point, 5 runs (spin-polarised): from 43 s (32 atoms, 64 k-points, cell with vacuum) to 5.0 min (64 atoms, 40 k-points, cell with vacuum) on 16 vCPUs (AMD EPYC), summing to 9.1 min.", "r²SCAN relaxation in a fixed cell (16 atoms, 66 k-points, spin-polarised, cell with vacuum, 6 steps): 6.2 min on 16 vCPUs (AMD EPYC).", "r²SCAN single point (16 atoms, 144 k-points, spin-polarised, cell with vacuum): 3.9 min on 16 vCPUs (AMD EPYC).", "Together these used 8.7 vCPU-hours.", "These runs were for 3 cuts of its faces together."]}}